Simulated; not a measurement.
{"formula": "Dy3FeGaSe7", "space_group": "P6_3", "property": "band gap and magnetic moments under pressure", "method": {"name": "r²SCAN, from cells of slightly less and more volume with the shape and atoms relaxed, at 0 K", "program": "our DFT code", "known_error": "In our tests of r²SCAN on nine mostly stiff crystals without moments, the gap's dE/d ln V was on average 1.0 eV from the measured one and its dE/dP 7 meV per GPa, though a soft crystal's error per GPa can be many times that, and those tests say nothing of a magnet's slopes; none of those tests used our PAW files with 4f in the core."}, "notes": ["With 4f held in the core, the band edges are those of the other electrons, and the real crystal may have a 4f level between them.", "The remaining notes are on the crystal's structure and ground state.", "Dy is calculated as trivalent, with its 4f electrons held in the core, so their moment and levels are left out. Its PAW file is pslibrary's, regenerated with an added f projector that was set by agreement with VASP.", "r²SCAN can choose the wrong magnetic order, or give one to a crystal that really has none."], "caution": "Some of these results are doubtful; see the notes after them.", "structure": {"cell": {"a": 10.021, "c": 6.445}, "sites": [["Dy", "6c", 0.1575, 0.3766, 0], ["Fe", "2a", 0, 0, 0.3306], ["Ga", "2b", "1/3", "2/3", 0.422], ["Se", "2b", "1/3", "2/3", 0.7917], ["Se", "6c", 0.0853, 0.5653, 0.2644], ["Se", "6c", 0.1065, 0.2415, 0.5894]], "relaxed_in": "r²SCAN", "starting_structure": "a measured one from the Crystallography Open Database"}, "values": {"gap_slope_with_pressure_meV_per_GPa": -20.9, "gap_slope_with_log_volume_eV": 1.19, "least_direct_gap_slope_with_log_volume_eV": 0.47, "log_moment_slope_with_log_volume": 0.14, "hydrostatic_bulk_modulus_GPa": 56.9}, "ground_state": {"method": "r²SCAN", "program": "our DFT code", "energy_above_hull_meV_per_atom": 37, "band_gap_eV": 0.72, "magnetic_order_without_4f_moments": "antiferromagnetic"}, "notes_on_the_results": {"notes": ["With 2% less and more volume (steps of 0.02 in ln V), and the shape and atoms relaxed, in the same magnetic order, the pressure changes by +1.19 and −1.08 GPa, which is a bulk modulus of 56.9 GPa. Each 1% of volume changes a by 0.34% and c by 0.32%.", "The r²SCAN gap changes by −25 meV when squeezed and by +23 meV when stretched, so dE/d ln V is 1.19 eV and dE/dP is −20.9 meV per GPa.", "The least direct gap changes by −10 meV when squeezed and by +9 meV when stretched, so its dE/d ln V is 0.47 eV and its dE/dP is −8.3 meV per GPa.", "The integral of the spin density's size, which is 0.32 μB per atom, changes by −0.29% when squeezed and by +0.27% when stretched, so d ln m/d ln V is 0.14.", "A slope of under 1 eV in the volume is within the method's error, so even its sign is unsure.", "The remaining notes are on the crystal's structure and ground state.", "A distortion to a lower symmetry strains the crystal by up to 0.5% and shifts atoms by up to 0.04 Å, which is averaged out in the structure that is given.", "Without a U, the gap in r²SCAN of a compound with moments on an open d shell can be several times too narrow."]}, "run_times": {"this_property": ["Our DFT code, r²SCAN relaxation in a fixed cell, 9 runs (48 atoms, 40 k-points, spin-polarised): from 13 min (3 steps) to 22 min (5 steps) on 16 vCPUs (AMD EPYC), summing to 2.4 h.", "Our DFT code, r²SCAN single point, 3 runs (24 atoms, spin-polarised): from 2.0 min (72 k-points) to 2.9 min (80 k-points) on 16 vCPUs (AMD EPYC), summing to 7.6 min.", "Our DFT code, r²SCAN single point with band energies, 3 runs (24 atoms, spin-polarised): from 2.7 min (72 k-points, bands at 58 k-points) to 3.9 min (80 k-points, bands at 102 k-points) on 16 vCPUs (AMD EPYC), summing to 10 min.", "Together these used 43 vCPU-hours."]}}